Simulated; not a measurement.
{"material": "amorphous Ge₂₂Te₇₈ oxide", "family": "optical oxide films and glasses", "design": {"base": "Te", "second": "Ge", "second_percent": 22, "third": null, "third_percent": 0, "fourth": null, "fourth_percent": 0}, "nominal_atomic_percent": {"Ge": 7.33, "O": 66.67, "Te": 26.0}, "method": "One cell of this glass, which learned potentials quenched from the melt and DFT then relaxed. One cell's values scatter about the glass's. Springs kept the hot anions from pairing. So fast a quench leaves more disorder than a real glass has, and the composition may really crystallise or unmix. VASP then calculated the cells in r²SCAN+rVV10 at one k-point, without spin. A cell counts as relaxed if no force is over 0.15 eV/Å. A learned potential proposes how the ions follow a strain or a field, and directions in which it slides are pinned. That can leave one cell's modulus a fifth too high. The moduli are Voigt's averages, an upper bound. Neighbours are counted within 1.32 times the cation's usual distance to its three nearest anions, and their means are over the cations. The mean bond length averages each kind of bond's median. The formation energy is from the elements' crystals and molecules, whose runs had their own cutoff and k-meshes, with no correction. The electrons' responses are plain r²SCAN's. The spectrum is of independent electrons on a finer mesh, with the empty bands raised by HSE06's shift. Tauc's line is fitted where α is 30,000 to 200,000 per cm, and no gap is given where it ends well below the cells' lowest transitions. The index is at 633 nm, from ε∞ in a finite field, with that spectrum's dispersion.", "check_against_measurements": {"summary": "Against measurements on dense films and bulk glasses of oxides and oxynitrides, this method's mean error, and its root-mean-square error in a change, were: density 1% low and 5% (45 cases); Young's modulus 18% low and 21% (29 cases); index 1% high and 3% (34 cases); dielectric constant κ 3% low and 37% (76 cases); Tauc gap 13% low and 23% (31 cases, and 1 with no value). Over amorphous materials of all sorts, they were 1% high and 2% for 50 bond lengths, and 1% high and 13% for 53 coordination numbers. No formation energy or thermal conductivity was compared.", "properties": {"density": {"bar": "met", "least_change_taken_as_resolved": "12%"}, "Young's modulus": {"bar": "missed, with an error in a change of 21% (23% among films), against a bar of 11% and 64% for predicting no change", "least_change_taken_as_resolved": "26%"}, "refractive index": {"bar": "missed, with an error in a change of 4.1% among films, against a bar of 3.5% and 19% for predicting no change", "least_change_taken_as_resolved": "7%"}, "dielectric constant κ": {"bar": "missed, with an error in a change of 37% (45% among films), against a bar of 15% and 90% for predicting no change", "least_change_taken_as_resolved": "57%"}, "Tauc gap": {"bar": "missed, with an error in a change of 23%, against a bar of 9% and 39% for predicting no change", "least_change_taken_as_resolved": "26%"}, "mean bond length": {"bar": "missed, with an error in a change of 2.7% among films, against a bar of 2% and 22% for predicting no change", "least_change_taken_as_resolved": "4%"}, "mean coordination number": {"bar": "missed, with an error in a change of 13% (15% among films), against a bar of 10% and 69% for predicting no change", "least_change_taken_as_resolved": "17%"}}}, "atoms_in_the_cell": {"Ge": 7, "O": 66, "Te": 26}, "density_g_per_cm3": 5.243, "youngs_modulus_gpa": 46.834, "mean_coordination": 4.121, "mean_bond_length_angstrom": 1.92, "formation_energy_ev_per_atom": -1.219, "static_dielectric_constant": 17.543, "refractive_index": 2.077, "tauc_gap_ev": 3.821, "bulk_modulus_gpa": 28.801, "shear_modulus_gpa": 19.054, "electronic_dielectric_constant": 4.09, "hse06_gap_between_levels_at_gamma_ev": 4.162, "failures": [], "structure_from_the_learned_potential": {"cubic_cell_side_angstrom": 11.432, "positions_angstrom": {"Ge": [[4.806, 5.313, 0.111], [10.066, 9.493, 1.281], [3.31, 5.948, 7.573], [5.882, 0.762, 4.509], [8.491, 6.836, 1.779], [9.12, 4.547, 7.795], [5.762, 6.789, 6.646]], "O": [[3.312, 2.278, 10.123], [4.615, 7.098, 8.082], [2.353, 6.42, 9.316], [2.591, 9.464, 7.534], [7.692, 0.251, 8.464], [9.243, 7.41, 9.039], [7.042, 2.511, 10.237], [0.807, 11.35, 6.589], [9.456, 2.414, 1.625], [11.389, 9.584, 2.487], [4.338, 4.663, 10.004], [3.172, 10.617, 5.071], [4.487, 5.553, 6.206], [2.733, 4.27, 7.988], [1.349, 5.147, 2.244], [11.243, 4.178, 0.19], [0.89, 8.672, 9.605], [10.463, 11.222, 8.924], [8.802, 6.476, 11.363], [1.974, 1.843, 5.054], [7.639, 5.225, 8.43], [7.211, 9.031, 10.171], [0.601, 4.245, 5.071], [7.011, 7.798, 7.66], [1.589, 7.136, 0.407], [6.735, 2.388, 7.418], [10.461, 6.387, 1.824], [5.565, 8.118, 5.399], [9.609, 5.359, 4.342], [6.487, 4.939, 0.11], [0.728, 2.837, 9.19], [9.523, 11.14, 1.05], [10.255, 8.797, 11.135], [8.605, 3.768, 6.165], [6.445, 10.732, 5.326], [11.238, 9.1, 7.4], [2.073, 6.854, 6.636], [3.903, 4.4, 1.334], [9.935, 7.917, 5.446], [1.112, 8.761, 4.997], [5.587, 0.421, 2.789], [1.371, 10.5, 0.478], [3.381, 10.991, 10.073], [8.351, 4.941, 1.996], [6.881, 7.388, 1.055], [4.389, 2.648, 3.131], [9.557, 2.806, 8.191], [8.985, 8.523, 2.197], [6.788, 2.745, 1.847], [9.076, 10.377, 6.569], [5.533, 5.342, 3.353], [0.263, 0.975, 2.28], [3.047, 0.867, 1.258], [6.149, 0.064, 10.7], [10.032, 4.781, 9.483], [2.647, 8.941, 2.256], [5.12, 9.584, 0.777], [4.451, 7.012, 0.204], [10.405, 5.601, 7.1], [7.66, 6.847, 3.477], [3.268, 6.602, 3.011], [6.417, 9.36, 3.042], [7.179, 5.992, 5.876], [10.451, 1.893, 4.766], [4.639, 1.415, 5.549], [7.243, 1.885, 4.697]], "Te": [[7.336, 6.964, 9.357], [0.339, 2.577, 5.89], [5.358, 8.031, 1.926], [8.273, 1.901, 6.394], [10.765, 9.637, 5.576], [10.982, 4.532, 2.055], [10.431, 6.951, 10.509], [9.847, 0.896, 2.605], [2.795, 8.553, 5.861], [8.924, 10.187, 8.478], [2.47, 4.012, 9.888], [1.607, 10.688, 2.355], [10.487, 2.984, 10.019], [0.911, 10.398, 8.354], [2.512, 7.993, 10.342], [7.83, 3.661, 0.571], [2.211, 0.708, 10.937], [7.503, 5.083, 4.245], [1.592, 7.255, 2.389], [3.797, 4.625, 3.31], [5.009, 1.801, 1.575], [7.128, 8.996, 4.73], [2.983, 0.639, 6.211], [5.462, 9.782, 10.334], [6.158, 1.405, 9.072], [10.976, 6.121, 5.37]]}}, "structure_relaxed_by_dft": {"cubic_cell_side_angstrom": 11.563, "positions_angstrom": {"Ge": [[4.896, 5.382, 0.11], [10.173, 9.566, 1.284], [3.307, 6.101, 7.703], [5.921, 0.802, 4.559], [8.628, 6.886, 1.819], [9.246, 4.574, 7.883], [5.771, 6.88, 6.695]], "O": [[3.335, 2.392, 10.194], [4.661, 7.218, 8.176], [2.397, 6.573, 9.474], [2.575, 9.618, 7.615], [7.845, 0.268, 8.585], [9.289, 7.486, 9.16], [7.177, 2.464, 10.382], [0.846, 11.527, 6.723], [9.61, 2.394, 1.573], [0.012, 9.649, 2.413], [4.372, 4.774, 10.131], [3.118, 10.743, 5.136], [4.429, 5.716, 6.27], [2.739, 4.42, 8.13], [1.362, 5.212, 2.206], [11.321, 4.316, 0.184], [0.91, 8.81, 9.745], [10.61, 11.399, 8.96], [8.93, 6.529, 11.517], [1.962, 1.871, 5.135], [7.756, 5.265, 8.496], [7.203, 9.037, 10.189], [0.545, 4.268, 5.114], [7.086, 7.792, 7.709], [1.571, 7.262, 0.428], [6.82, 2.357, 7.548], [10.568, 6.435, 1.901], [5.614, 8.264, 5.485], [9.682, 5.401, 4.442], [6.572, 4.937, 0.077], [0.742, 2.955, 9.359], [9.624, 11.218, 1.058], [10.345, 8.87, 11.255], [8.686, 3.785, 6.26], [6.517, 10.884, 5.352], [11.382, 9.243, 7.542], [2.04, 7.018, 6.798], [3.988, 4.45, 1.332], [10.035, 7.946, 5.603], [1.052, 8.886, 5.123], [5.679, 0.455, 2.826], [1.571, 10.632, 0.464], [3.535, 11.232, 10.242], [8.439, 4.979, 2.006], [7.003, 7.44, 1.094], [4.515, 2.71, 3.12], [9.702, 2.846, 8.301], [9.119, 8.588, 2.23], [6.906, 2.782, 1.859], [9.131, 10.365, 6.768], [5.604, 5.404, 3.368], [0.253, 0.883, 2.233], [3.136, 1.037, 1.248], [6.316, 11.519, 10.782], [10.14, 4.857, 9.58], [2.65, 9.008, 2.31], [5.281, 9.661, 0.771], [4.574, 7.097, 0.232], [10.525, 5.615, 7.158], [7.777, 6.892, 3.513], [3.332, 6.635, 2.937], [6.499, 9.445, 3.086], [7.137, 6.005, 5.893], [10.612, 1.865, 4.765], [4.627, 1.4, 5.561], [7.271, 1.935, 4.809]], "Te": [[7.389, 6.988, 9.4], [0.302, 2.584, 5.92], [5.471, 8.105, 1.911], [8.319, 1.939, 6.476], [10.812, 9.655, 5.733], [11.135, 4.599, 2.046], [10.493, 7.03, 10.597], [9.976, 0.885, 2.567], [2.737, 8.677, 5.962], [9.057, 10.344, 8.676], [2.512, 4.12, 10.015], [1.629, 10.749, 2.338], [10.608, 3.07, 10.119], [0.921, 10.569, 8.445], [2.486, 8.135, 10.504], [7.935, 3.715, 0.599], [2.322, 0.785, 11.078], [7.567, 5.155, 4.274], [1.64, 7.305, 2.404], [3.882, 4.679, 3.282], [5.124, 1.816, 1.593], [7.152, 9.142, 4.794], [2.973, 0.643, 6.26], [5.511, 9.857, 10.443], [6.294, 1.358, 9.233], [11.077, 6.122, 5.432]]}}, "run_times": ["melt and quench on the learned potential PET-MAD-S 1.6 (with VASP's single points, to correct its pressure), 6 runs (99 to 102 atoms): 5,768 to 7,207 s each on 4 vCPUs (AMD EPYC).", "r²SCAN+rVV10 relaxation in VASP, 6 runs (99 to 102 atoms): 581 to 1,639 s each on 16 vCPUs (AMD EPYC, Intel Xeon).", "r²SCAN response to a field in VASP, 4 runs (99 to 102 atoms): 846 to 1,998 s each on 16 vCPUs (AMD EPYC, Intel Xeon).", "r²SCAN+rVV10 force constants in VASP, 4 runs (99 to 102 atoms): 1,159 to 1,728 s each on 16 vCPUs (AMD EPYC, Intel Xeon).", "r²SCAN+rVV10 elastic constants in VASP, 6 runs (99 to 102 atoms): 1,700 to 3,211 s each on 16 vCPUs (AMD EPYC, Intel Xeon).", "HSE06 levels in VASP, 4 runs (99 to 102 atoms): 194 to 277 s each on 16 vCPUs (Intel Xeon).", "r²SCAN optical spectrum in VASP, 4 runs (99 to 102 atoms): 774 to 1,142 s each on 16 vCPUs (AMD EPYC, Intel Xeon)."]}